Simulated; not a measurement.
{"formula": "Rb2MoSe4", "space_group": "Pnma", "property": "Bader charges", "method": {"name": "r²SCAN+rVV10, with Bader's analysis of the density", "program": "our DFT code", "known_error": "In our tests on over 100 crystals, our DFT code's and VASP's mean charges of an element differed by 0.01 e in the median, and by about 0.3 e at most, in perchlorates, where our DFT code's match a calculation with all the electrons."}, "notes": ["Sites are numbered by element in the order of the structure's list, and are given only where an element's atoms differ by 0.05 e or more.", "A Bader charge is not an oxidation state: in a salt it's usually smaller, and in an alloy it also counts how the atoms share the space.", "Our own script averages the atoms' charges, and gives any maximum of the density on a bond between two like atoms of a non-metal or metalloid to those atoms.", "The remaining notes are on the crystal's structure and ground state.", "The gap in r²SCAN+rVV10 is typically 20 to 30% too narrow, by our tests."], "structure": {"cell": {"a": 9.979, "b": 7.208, "c": 12.709}, "sites": [["Rb", "4c", 0.0454, 0.25, 0.1583], ["Rb", "4c", 0.3393, 0.25, 0.889], ["Mo", "4c", 0.249, 0.25, 0.5732], ["Se", "4c", 0.2133, 0.25, 0.3934], ["Se", "4c", 0.477, 0.25, 0.6131], ["Se", "8d", 0.1477, 0.5074, 0.6454]], "relaxed_in": "r²SCAN+rVV10", "starting_structure": "a calculated one from the Materials Project"}, "values": {"mean_charges_e": {"Rb": 0.82, "Mo": 1.31, "Se": -0.74}, "charges_of_unlike_sites_e": {"Se1": -0.75, "Se2": -0.8, "Se3": -0.71}, "mean_basin_volumes_Å3": {"Rb": 28.2, "Mo": 16.5, "Se": 38.9}}, "ground_state": {"method": "r²SCAN+rVV10", "program": "our DFT code", "energy_above_hull_meV_per_atom": 0, "magnetic_order": "none"}, "run_times": {"this_property": ["Our DFT code, r²SCAN+rVV10 single point with Bader charges (28 atoms, 54 k-points): 40 s on 16 vCPUs (AMD EPYC)."]}}